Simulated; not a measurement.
{"formula": "Sn3GeTe4", "space_group": "R3m", "property": "core-level shift in X-ray photoemission", "of": {"line": "Te 3d", "reference": "NiTe₂, in space group 164"}, "method": {"name": "r²SCAN without spin–orbit coupling, with a core electron taken out of one atom in a supercell of 32 atoms, and the valence electrons relaxed (ΔSCF). Our own script subtracts the reference crystal's result", "program": "VASP 6.6.1, with our DFT code and pydefect 0.10.1 for a charged supercell's images", "known_error": "In our tests on 31 lines of mostly covalent crystals with a gap and no oxygen or halogen, it missed the measured shifts by 0.3 eV on average, usually too high, and by about 0.9 in diamond, AlN and ZnS, while in ionic oxides most shifts were about 1 eV too high."}, "notes": ["The hole leaves the supercell charged. The screening part includes a correction of +0.05 eV for its periodic images, with the electrons' permittivity of 37.4 to 40.4 that our DFT code gives in r²SCAN.", "Counted from the valence band's top, as the known error's measurements of such crystals are too, a shift tells as much of that top as of the atom's charge. Counted from the Fermi level, as most spectra are, the line would lie higher by up to that top's real distance from the conduction band. The top is r²SCAN's, whose error differs between kinds of state, so a small shift between two crystals with unlike tops may be the functional's.", "If the valence band's top is mainly of the p states of Te, spin–orbit coupling would raise it, and the shift with it, by tenths of an eV.", "The sites of Te are numbered as the structure lists them, and a value without a site is the mean over its atoms.", "A positive shift is a higher binding energy than the reference's. The initial-state part is from the level's depth in the ground state, and the screening part is positive where the hole is screened less well than in the reference. Satellites, vibrations and surfaces are left out.", "The level's depth is from the crystal's own cell, and the screening part from two runs of the supercell with the same settings, with the hole and without. There the hole's atom is a species of its own, and the others may have softer PAW files.", "The reference was calculated at its measured structure.", "The remaining notes are on the crystal's structure and ground state.", "The ground state's two gaps alone don't show whether spin–orbit coupling has inverted the bands.", "With spin–orbit coupling a gap in r²SCAN+rVV10 is usually too narrow, unless the bands are inverted, so it needn't be nearer the real one than the gap without."], "caution": "The crystal's structure or ground state is in some doubt; see the notes after the results.", "structure": {"cell": {"a": 8.819, "c": 11.111}, "sites": [["Sn", "9b", 0.1669, 0.8331, 0], ["Ge", "3a", 0, 0, 0.6442], ["Te", "3a", 0, 0, 0.1822], ["Te", "9b", 0.1613, 0.8387, 0.518]], "relaxed_in": "r²SCAN+rVV10", "starting_structure": "an ordered model of a disordered alloy, made by putting other elements into a structure from the Materials Project or the Crystallography Open Database and relaxing it with the learned potential PET-OMat"}, "values": {"binding_energy_from_the_valence_band_top_eV": 572.82, "binding_energy_shift_eV": 0.2, "initial_state_part_eV": -0.2, "screening_part_eV": 0.4, "binding_energy_from_the_valence_band_top_by_site_eV": {"Te1": 572.8, "Te2": 572.82}, "binding_energy_shift_by_site_eV": {"Te1": 0.18, "Te2": 0.2}, "initial_state_part_by_site_eV": {"Te1": -0.22, "Te2": -0.2}, "screening_part_by_site_eV": {"Te1": 0.41, "Te2": 0.4}, "counted_from": "the valence band's top", "reference_counted_from": "the Fermi level"}, "ground_state": {"method": "r²SCAN+rVV10", "program": "our DFT code", "energy_above_hull_meV_per_atom": 19, "magnetic_order": "none"}, "notes_on_the_results": {"notes": ["The remaining notes are on the crystal's structure and ground state.", "In r²SCAN+rVV10, a gap as narrow as this crystal's is often half the real one, or less."]}, "run_times": {"this_property": ["Our DFT code, r²SCAN DFPT permittivity and Born charges with their ground state (8 atoms, 128 k-points, 2,662-point k-mesh for the density and further k-points of its own for the field's response): 4.1 min on 16 vCPUs (AMD EPYC).", "pydefect, image-charge correction: 1 s on 4 vCPUs (AMD EPYC).", "Its runs, timed or not, include those on its reference."]}}